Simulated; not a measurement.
{"series": "The residual resistivity of Mo (bcc) with Br on sites of Mo", "what_changes": "their number", "about": "These values are gathered from the members' own records, and the series may have further members that aren't given here. A pair of members is compared in the methods that have both. The methods disagree on it if two put it in opposite orders, each by more than any stated margin, and it's otherwise too close to tell if one is within that margin. Signs are counted likewise. A percentage is null where the mean size is within the margin. Agreement between methods doesn't show that they're right.", "quantities": [{"quantity": "the residual resistivity, in µΩ·cm", "methods_and_checks": ["The Kubo–Greenwood formula on plane-wave DFT in VASP, with our own extrapolation from an added scattering rate η to none, in three random supercells of about 200 sites, with their atoms at rest after relaxations by a learned potential and then PBEsol. The cells' scatter leaves a value unsure by several per cent or more, in all the methods alike, so close members' order is unsure. We didn't calculate whether a crystal would hold so much disorder. We compared about 680 of our results with about 3 defects for each 100 sites, in PBEsol, with the dilute limit by another method and program, which they needn't match exactly. In hosts with ample carriers, about 530 defects with no spin gave a median of 0.99 times that limit, with four fifths between 0.78 and 1.22 times, and all between 0.3 and 2.5. Another 70 weak scatterers, whose limit is under 5 µΩ·cm, gave 0.8 to 2.3 times, and 34 that were run with spin 0.2 to 1.9. In semimetals and other hosts with few carriers, 46 gave 0.1 to 3.3 times. That leaves out the cases that we call unresolved and ten whose guests lay in another place, and no larger amount was compared. The functionals share these errors, so their spread is no bound on them. This method narrowly passed its lab check on crystals. r²SCAN (or PBEsol, for three with moments) was off by a factor of 1.32 on average, where our limit for passing is 1.35, against the measured residual resistivities of 21 crystals with 2 to 26% of vacancies or solutes. It gave 0.6 to 1.3 times the measured value, but 3.5 times for one nitride whose perfect crystal is unstable. It put in the right order all ten pairs that differ only in amount, and whose measured values differ by over 20%. None had interstitials or exchanged atoms, and none was of NiAl, TiN, Ru, Mo, Rh or Ir."], "members": [{"member": "3.0 for each 100 of all its sites", "r²SCAN": 29.5, "PBEsol": 27.7, "LDA": 27.2}, {"member": "6.0 for each 100 of all its sites", "r²SCAN": 51.9, "PBEsol": 49.7, "LDA": 48.9}], "agreement": {"margin": 2.0, "all methods": {"on_each_member's_sign": {"agree": 2, "disagree": 0}, "on_each_pair's_order": {"agree": 1, "disagree": 0}}, "PBEsol against r²SCAN": {"on_each_member's_sign": {"agree": 2, "disagree": 0}, "on_each_pair's_order": {"agree": 1, "disagree": 0}, "mean_difference": -2.0, "mean_absolute_difference_as_percent_of_the_mean_size": 4.9, "mean_absolute_difference_in_changes_between_members_as_percent_of_their_mean_size": 1.8}, "LDA against r²SCAN": {"on_each_member's_sign": {"agree": 2, "disagree": 0}, "on_each_pair's_order": {"agree": 1, "disagree": 0}, "mean_difference": -2.65, "mean_absolute_difference_as_percent_of_the_mean_size": 6.5, "mean_absolute_difference_in_changes_between_members_as_percent_of_their_mean_size": 3.1}}}]}